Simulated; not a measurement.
{"formula": "YCu4Al8", "space_group": "I4/mmm", "property": "electron–phonon coupling and superconductivity", "method": {"name": "Harmonic phonons and their coupling to the electrons by linear response in r²SCAN, without spin–orbit coupling, and then the isotropic Eliashberg equations, with an assumed μ* of 0.13, the conventional value (arXiv:cond-mat/9604124), which we take at the phonons' root mean square energy", "program": "dft", "known_error": "In our tests on 39 superconductors it gave 0.3 to 5.5 times the measured transition temperature, and typically 1.3 times, on 20 its λ was typically 1.5 times the value inferred from experiment, and a few metals that hardly superconduct, or don't, got transitions of up to 12 K."}, "notes": ["The mesh of phonons stands for a supercell 15 Å wide. The electrons' smearing of 0.4 eV, with which the phonons were calculated, can hide a weak charge-density wave. For the sums over the Fermi surface, the phonons and their coupling were interpolated onto a much denser mesh.", "A transition temperature of zero means that none was found down to 0.1 K."], "caution": "Some of these results are doubtful; see the notes after them.", "structure": {"cell": {"a": 8.743, "c": 5.094}, "sites": [["Y", "2a", 0, 0, 0], ["Cu", "8f", 0.25, 0.25, 0.25], ["Al", "8i", 0.3484, 0, 0], ["Al", "8j", 0.2806, 0.5, 0]], "relaxed_in": "r²SCAN", "starting_structure": "a calculated one from the Materials Project"}, "values": {"electron_phonon_coupling_lambda": 0.25, "lambda_by_the_element_that_moves": {"Y": 0.03, "Cu": 0.08, "Al": 0.14}, "three_lowest_branches_share_of_lambda_percent": 14, "most_strongly_coupled_share_of_the_zone_that_gives_half_of_lambda_percent": 47, "superconducting_temperature_K": 0.0, "superconducting_temperature_at_other_mu_star_K": {"0.10": 0, "0.16": 0}, "superconducting_temperature_anisotropic_K": 0.0, "sommerfeld_coefficient_with_phonon_enhancement_mJ_per_K2_per_mol_of_formula_units": 9.4, "states_of_both_spins_at_fermi_level_per_eV_per_atom": 0.25, "plasma_energy_eV": 4.5, "root_mean_square_fermi_speed_1e6_m_per_s": 0.69, "coupling_weighted_logarithmic_mean_phonon_energy_meV": 23, "coupling_weighted_root_mean_square_phonon_energy_meV": 28, "lambda_times_mean_square_phonon_energy_meV2": 190, "phonon_energy_below_which_half_of_lambda_lies_meV": 22, "highest_phonon_energy_meV": 48}, "ground_state": {"method": "r²SCAN", "program": "dft", "energy_above_hull_meV_per_atom": 0, "magnetic_order": "none"}, "notes_on_the_results": {"notes": ["With an eighth of the points on the mesh for the Fermi surface, λ comes out within 1%. The full mesh's density of states is within 3% of the converged one. The phonons' own mesh wasn't refined. The phonons were calculated directly at none of the wavevectors that would double the primitive cell, so an instability there could be missed."]}, "run_times": {"this_property": ["r²SCAN single point, 2 runs (13 atoms): 9 s (45 k-points) and 21 s (500 k-points) on 4 vCPUs (AMD EPYC).", "r²SCAN relaxation (13 atoms, 180 k-points, 4 steps): 8 s on 16 vCPUs (AMD EPYC).", "r²SCAN DFPT electron–phonon coupling with its ground state, Boltzmann resistivity and Eliashberg equations (13 atoms, 6×6×6 k-mesh, 3×3×3 q-mesh, 16×16×16 fine k- and q-mesh): 22 min on 60 vCPUs (Intel Xeon).", "Together these used 22 vCPU-hours."]}}